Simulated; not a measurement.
{"formula": "RbTlMgI4", "space_group": "P2_1/m", "property": "orbital make-up of the electronic states", "method": {"name": "r²SCAN+rVV10, with Löwdin's projections of the states", "program": "our DFT code", "known_error": "In our tests on 61 crystals, our DFT code and VASP agreed within 0.05 eV on a centre and 1 point on a share nine times in ten, but another choice of orbitals often changes a share by 10 to 60% of itself, and typically moves a centre by 0.1 eV, or by 0.3 for an early metal's d and 0.7 for a metal's p."}, "notes": ["Our DFT code projects the states on free atoms' orbitals, made orthogonal by Löwdin's method, and our own script averages over energy, so counts and shares are approximate.", "A shell's centre is the mean energy of the middle 80% of its filled states, over all its element's atoms, and its marks are the means around their 10% and 90% points. Its count includes its share of the bonds, so a formally empty shell has one too.", "Energies are from the valence-band top, and states are counted down to −17 eV. A shell may have gaps between its marks, so its centre is a mean and needn't be a level. Weight in a distant band can pull a mark far out, and the centre too.", "The shares of the highest filled and the lowest empty state are means over any states that are degenerate with them. Those within 0.3 eV can differ, since a flatter band nearby can outweigh that state.", "The rest of the states lies in shells that aren't named, such as most elements' outer s, or in no orbital, as between the atoms. Most metals' empty p shells aren't projected on, so their neighbours' counts and shares take in part of that weight.", "These states are calculated without spin–orbit coupling, which would split I 5p, Rb 4p and Tl 6p.", "The remaining notes are on the crystal's structure and ground state.", "Without spin–orbit coupling, the gap in r²SCAN+rVV10 of a halide of Tl or Pb is typically about 10% too narrow.", "With spin–orbit coupling a gap in r²SCAN+rVV10 is usually too narrow, so it needn't be nearer the real one than the gap without."], "values": {"filled_shells": {"Rb 4p": {"electrons_per_atom": 6.0, "centre_eV": -10.02, "lower_mark_eV": -10.1, "upper_mark_eV": -10.0}, "Tl 6s": {"electrons_per_atom": 2.0, "centre_eV": -3.77, "lower_mark_eV": -4.4, "upper_mark_eV": -0.4}, "Tl 6p": {"electrons_per_atom": 0.9, "centre_eV": null, "lower_mark_eV": null, "upper_mark_eV": -0.9}, "I 5p": {"electrons_per_atom": 5.6, "centre_eV": -1.22, "lower_mark_eV": -2.5, "upper_mark_eV": -0.4}}, "shares_within_0.3_eV_of_the_valence_band_top_percent": {"I 5p": 86, "Tl 6s": 12, "the rest": 1}, "shares_within_0.3_eV_of_the_conduction_band_bottom_percent": {"Tl 6p": 71, "I 5p": 8, "the rest": 21}, "shares_of_the_highest_filled_state_percent": {"I 5p": 83, "Tl 6s": 16, "the rest": 1}, "shares_of_the_lowest_empty_state_percent": {"Tl 6p": 67, "I 5p": 7, "the rest": 26}}, "structure": {"cell": {"a": 7.868, "b": 8.079, "c": 9.804, "beta": 107.85}, "sites": [["Rb", "2e", 0.2476, 0.25, 0.437], ["Tl", "2e", 0.2732, 0.25, 0.9468], ["Mg", "2e", 0.7209, 0.25, 0.8102], ["I", "2e", 0.9146, 0.25, 0.624], ["I", "2e", 0.9168, 0.25, 0.09], ["I", "4f", 0.5124, 0.0081, 0.2489]], "relaxed_in": "r²SCAN+rVV10", "starting_structure": "a calculated one from the Alexandria database"}, "ground_state": {"method": "r²SCAN+rVV10", "program": "our DFT code", "energy_above_hull_meV_per_atom": 27, "magnetic_order": "none"}, "notes_on_the_results": {"notes": ["Part of Tl 6p lies far down, among the s bands, which pull its lower mark down to −11.5 eV, and can pull its centre too, which comes out at −3.00 eV, so neither is given as a value.", "The highest energy at which Rb 4p holds most of the states is −9.96 eV, and the next band begins 5.50 eV above that."]}, "run_times": {"this_property": ["Our DFT code, r²SCAN+rVV10 single point with density of states (14 atoms, 36 k-points, 336-point k-mesh for the density of states): 58 s on 16 vCPUs (Intel Xeon)."]}}